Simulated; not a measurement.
{"formula": "Ta3RuN", "space_group": "Cmcm", "property": "optical response and colour of a metal", "method": {"name": "r²SCAN", "program": "dft", "known_error": "In our tests on 21 metals, its reflectance near 633 nm missed the measured one by 4 percentage points in the median, but by 19 to 28 in copper, TiN and AuAl₂, and in an earlier test by 38 in VN."}, "notes": ["The spectrum is that of independent particles, without local fields or spin–orbit coupling. The free electrons' damping isn't calculated, but taken as 0.1 eV. The transitions between bands are smeared by 0.1 eV, and their lifetimes, which would smooth peaks and dips, are left out.", "A reflectance is a flat surface's at normal incidence, and the colour is that of its mirror reflection in daylight. They and ε are means over polarisations. The film is free-standing and has that mean ε, and the sunlight is AM1.5G. The sphere is far smaller than the wavelength, and a value for a range is a mean over photon energy.", "The lowest plasmon is taken as the first energy at which ε₁ rises through zero with an ε₂ under 2, or under 5 if that zero is sharp. The strongest peak of energy loss can lie far higher. Over 8 eV ε₁ often grazes zero, so the plasmon can be many eV wide, and another zero could have counted. Its energy hasn't been tested against measurement."], "structure": {"cell": {"a": 3.077, "b": 11.025, "c": 8.52}, "sites": [["Ta", "4c", 0, 0.0426, 0.25], ["Ta", "8f", 0, 0.3682, 0.0487], ["Ru", "4c", 0, 0.746, 0.25], ["N", "4a", 0, 0, 0]], "relaxed_in": "r²SCAN", "starting_structure": "a calculated one from the Alexandria database"}, "values": {"unscreened_plasma_energy_of_free_electrons_eV": 3.77, "least_unscreened_plasma_energy_over_polarisations_eV": 2.95, "polarisation_of_plasmon_and_onset": "along a", "lowest_plasmon_eV": 15.29, "interband_onset_eV": null, "reflectance_percent": {"450 nm": 54, "550 nm": 55, "633 nm": 56, "650 nm": 56}, "permittivity_at_633_nm": {"ε1": 3.4, "ε2": 26}, "interband_ε2": {"0.5 eV": 90, "0.75 eV": 46, "1 eV": 34, "1.25 eV": 33, "1.5 eV": 33, "2 eV": 26, "3 eV": 17, "5 eV": 12}, "colour_CIELAB": {"L*": 79, "a*": 1, "b*": 1, "C*": 2}, "sunlight_absorbed_by_an_opaque_piece_percent": 41, "daylight_through_a_10_nm_film_percent": 18, "width_of_hyperbolic_range_eV": 0.0, "absorption_of_a_small_sphere_in_water_um2_per_um3": {"400 to 700 nm": 12, "700 to 1350 nm": 4.3}, "mean_interband_ε2_from_800_to_2500_nm": 42}, "ground_state": {"method": "r²SCAN", "program": "dft", "energy_above_hull_meV_per_atom": 79, "magnetic_order": "none"}, "notes_on_the_results": {"notes": ["The free electrons' plasma energy is 3.77 eV (4.4 along a, 3.0 along b and 3.8 along c). The plasmon is given for light polarised along a, where the crystal conducts best. That polarisation's ε₁ first rises through zero at 1.75 eV, but with an ε₂ of 25 that is too damped to count as a plasmon. The lowest zero that is sharp, or has little loss, is the plasmon at 15.29 eV.", "For light polarised along a, the ε₂ of the transitions between bands is already over 1 at 0.3 eV, the lowest energy that is looked at, so no onset is given. A clear window, in which it stays under 1 just above the plasmon, is looked for only where the plasmon lies under 5 eV.", "At 633 nm, depending on the polarisation, it reflects 56% along a, 59% along b and 53% along c, a contrast of 5 points by the unrounded values.", "The absorption of a small sphere of it in water has no strong, clear peak between 0.5 and 5 eV, but rises to 44 μm² per μm³ by 5 eV. The sphere's plasmon needs ε₁ near −3.5 and a small ε₂.", "From 3.35 eV to 5.52 eV, ε₁ is negative for one polarisation and positive for another, and that is the widest of several such stretches. But to count as hyperbolic it has to be larger in size than ε₂ in both, and no such range is 0.05 eV wide. Within that stretch it comes nearest at 5.24 eV, where ε is −0.52 + 9.8i along a, −2.5 + 11i along b and 2.4 + 13i along c."]}, "run_times": {"this_property": ["r²SCAN single point with independent-particle optics (10 atoms, 432 k-points, 216-point k-mesh for the optics, 146 bands, k·p interpolation between the k-points): 60 s on 4 vCPUs (AMD EPYC)."]}}